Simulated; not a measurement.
{"formula": "BaLaAu2", "space_group": "P4/mmm", "property": "relaxed structure and formation energy", "method": {"name": "r²SCAN", "program": "dft", "known_error": "On alloys and other crystals with few anions or none in our tests, it missed measured formation enthalpies by 0.05 eV per atom and volumes by 1.5% on average. Its competing phases and elements may have used any of our builds. Put on one zero, their energies agreed within 0.13 meV per atom in nine of ten, but about one magnetic run in fifty ended in another state."}, "notes": ["A learned potential took the relaxation's first steps, and DFT finished it. No distortion of lower symmetry was looked for, except any that an order of spins or orbitals brings, so the crystal may be unstable against one.", "The values with spin–orbit coupling rest on a further run, with no atom moved. All the others leave it out.", "The hull is built from a list of measured and predicted phases of these elements, in the same method. Most of those were relaxed by a learned potential and then loosely by DFT, which in a few left the potential's cell as it was.", "In our tests the cohesive energies of 22 transition metals missed by 0.4 eV per atom on average, and a compound carries its elements' errors in proportion.", "The states at the Fermi level are averaged over about 0.1 eV.", "The formation energy is relative to bcc Ba, double hcp La and fcc Au."], "structure": {"cell": {"a": 3.875, "c": 7.827}, "sites": [["Ba", "1a", 0, 0, 0], ["La", "1b", 0, 0, 0.5], ["Au", "2h", 0.5, 0.5, 0.2936]], "relaxed_in": "r²SCAN", "before_relaxation": {"source": "a calculated one from the Alexandria database", "space_group": "P4/mmm", "cell": {"a": 3.901, "c": 7.874}, "sites": [["Ba", "1a", 0, 0, 0], ["La", "1b", 0, 0, 0.5], ["Au", "2h", 0.5, 0.5, 0.2937]]}}, "values": {"formation_energy_eV_per_atom": -0.812, "energy_above_hull_meV_per_atom": 33, "cohesive_energy_eV_per_atom": 4.01, "band_gap_eV": 0.0, "states_at_fermi_level_per_eV_per_atom": 0.92, "unenhanced_sommerfeld_coefficient_mJ_per_K2_per_mol_of_atoms": 2.18, "density_g_per_cm3": 9.47, "volume_Å3_per_atom": 29.38, "magnetic_order": "none", "formation_energy_with_spin_orbit_eV_per_atom": -0.821, "band_gap_with_spin_orbit_eV": 0.0, "states_at_fermi_level_with_spin_orbit_per_eV_per_atom": 0.88, "dimensions_of_bonding": 3, "is_polar": false, "nearest_neighbours_Å": {"La–Au": 3.18, "Ba–Au": 3.58}, "neighbours": {"Ba": "8 Au at 3.58 Å, 4 Ba at 3.87 Å and 2 La at 3.91 Å", "La": "8 Au at 3.18 Å, 4 La at 3.87 Å and 2 Ba at 3.91 Å", "Au": "4 La at 3.18 Å, 1 Au at 3.23 Å and 4 Ba at 3.58 Å"}, "lowest_mixture_of_other_formulas": [{"formula": "BaAu", "space_group": "Pnma", "share_of_atoms": 0.5, "formation_energy_eV_per_atom": -0.789, "structure_is_from": "the Materials Project"}, {"formula": "LaAu", "space_group": "Cmcm", "share_of_atoms": 0.5, "formation_energy_eV_per_atom": -0.9, "structure_is_from": "the Materials Project"}], "energy_above_that_mixture_meV_per_atom": 33}, "notes_on_the_results": {"notes": ["Another structure of this formula, one from OQMD in space group Pmn2_1, lies 10 meV per atom below the crystal. That structure has a formation energy of −0.822 eV per atom and 30.3 Å³ per atom, and is listed with 8 atoms in its primitive cell. On its own mesh of k-points, that structure's gap is zero in r²SCAN.", "No lower state came from starting with parallel or opposed spins."]}, "run_times": {"relaxation_and_ground_state": ["The learned potential PET-MAD, first guess at the structure, which DFT may not use (4 atoms): 13 s on 4 vCPUs (AMD EPYC).", "r²SCAN single point, 11 runs: from 4 s (4 atoms, 392 k-points, light settings) to 28 s (8 atoms, 150 k-points, spin-polarised, light settings) on 4 vCPUs, summing to 1.9 min.", "r²SCAN relaxation (4 atoms, 384 k-points, 5 steps): 16 s on 4 vCPUs (Intel Xeon).", "r²SCAN relaxation (4 atoms, 1,728 k-points, 4 steps): 11 s on 16 vCPUs (Intel Xeon).", "r²SCAN single point with band energies (4 atoms, 384 k-points, bands at 175 k-points): 7 s on 4 vCPUs (AMD EPYC).", "r²SCAN single point with density of states (4 atoms, 1,152 k-points): 20 s on 4 vCPUs (Intel Xeon).", "r²SCAN+SOC single point with density of states (4 atoms, 1,152 k-points): 26 s on 16 vCPUs (Intel Xeon).", "Together these used 21 vCPU-minutes."]}}